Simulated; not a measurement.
{"formula": "LaRh3Si2", "space_group": "Imma", "property": "dilute substitutional solute", "of": {"solute": "Ru"}, "method": {"name": "r²SCAN supercell, relaxed in a fixed cell and corrected for its strain", "program": "our DFT code", "known_error": "In pure non-magnetic metals, plain r²SCAN missed 22 measured heats of solution by 0.13 eV on average and up to 0.5, 32 changes of volume by 0.6 Å³ and up to 3.8, with transition metals' the worst, and 18 bindings with a vacancy by 0.07 eV and up to 0.2, and all three heats at saturation were 0.3 to 0.7 eV too high; no compound was checked."}, "notes": ["One atom of Ru took the place of one of Rh or Si or La in a supercell of 60 atoms that repeats every 9.8 Å, and the atoms were relaxed in the fixed cell. Each of four unlike sites was calculated.", "An element's sites are numbered in the order in which the structure lists them."], "values": {"replaces": "Rh", "site": ["Rh", "8f", 0.2837, 0, 0], "heat_of_solution_from_its_element_eV": -0.38, "chemical_potential_of_the_replaced_atom_for_that_heat_from_its_element_eV": -1.06, "heat_of_solution_at_saturation_eV": 0.02, "change_of_volume_Å3_per_solute_atom": 0.0}, "structure": {"cell": {"a": 7.143, "b": 9.804, "c": 5.628}, "sites": [["La", "4e", 0, 0.25, 0.7096], ["Rh", "4c", 0.25, 0.25, 0.25], ["Rh", "8f", 0.2837, 0, 0], ["Si", "8h", 0, 0.0776, 0.1975]], "relaxed_in": "r²SCAN", "starting_structure": "a calculated one from the Materials Project"}, "ground_state": {"method": "r²SCAN", "program": "our DFT code", "energy_above_hull_meV_per_atom": 0, "magnetic_order": "none"}, "notes_on_the_results": {"notes": ["Its heat of solution on Rh2 is −0.38 eV, counted from hcp Ru (space group P6_3/mmc), so dissolving it gives off heat. That is for the growth of the host that favours the solute most, with a chemical potential, counted from the element at 0 K, of −1.06 eV for Rh, in equilibrium with solid LaRh₂Si₂ from the Materials Project. The heat would be −0.32 eV on Rh1, 1.61 eV on Si and 2.52 eV on La, in the growth that favours each. So those differences needn't be site preferences. The Ru prefers the site of Rh2 to that of Si by 2.82 eV where the host is grown poorest in Rh, the site of Rh2 to that of Si by 1.05 eV where it is poorest in Si, and the site of Rh2 to that of La by 2.89 eV where it is poorest in La. At saturation the heat on Rh2 is 0.02 eV, with chemical potentials, counted from the elements at 0 K, of 0.00 eV for Ru and −0.66 eV for Rh, in equilibrium with elemental Ru and solid LaRu₂Si₂ from the Materials Project. With little or no cost even then, it may dissolve far beyond the dilute limit, or form a compound that isn't listed.", "With the Ru on Rh2, relaxing moves the nearest atoms: 4 Si by 0.01 Å inwards; 4 Rh by 0.02 Å outwards. The Ru stays on the site, and as nearest neighbours has 4 Si at 2.41 Å and 4 Rh at 2.86 Å. By the cell's stress and the host's bulk modulus, each atom of Ru would hardly change the crystal's volume, by 0.0 Å³. The Ru has next to no moment.", "On Rh1 the Ru would change the volume by −0.2 Å³, has next to no moment, and has 4 Si at 2.47 Å and 4 Rh at 2.86 Å. On Si it would change the volume by +4.2 Å³, has a moment of 0.91 μB, and has 6 Rh at 2.56 to 2.75 Å, 2 Si at 2.62 to 2.81 Å and 1 La at 2.85 Å. On La it would change the volume by −7.5 Å³, ends 0.87 Å off the site, has a moment of 1.40 μB, and has 2 Si at 2.44 Å and 2 Rh at 2.92 Å.", "No site between the atoms was calculated. Each cell was relaxed again after the Ru had been pushed 0.3 Å off its place, so that no symmetry could hold it. That gained no more than 0.02 eV. A lower form may still have been missed. Zero-point motion and the entropy of vibrations are left out.", "The remaining notes are on the crystal's structure and ground state.", "An estimate puts this formula's other structure higher. It rests on a stored DFT result in ABINIT's r²SCAN, shifted by a fit to the scale of our DFT code's r²SCAN. Only the shift depends on a structure that a learned potential relaxed."]}, "run_times": {"this_property": ["Choice of a supercell: 3 s on 16 vCPUs (AMD EPYC).", "Our DFT code, r²SCAN single point, 11 runs: from 17 s (12 atoms, 800 k-points) to 11 min (60 atoms, 160 k-points, spin-polarised) on 16 vCPUs, summing to 30 min.", "Our DFT code, r²SCAN relaxation in a fixed cell, 14 runs (60 atoms, 18 k-points): from 33 s (4 steps) to 5.9 min (spin-polarised, 7 steps) on 16 vCPUs (AMD EPYC), summing to 24 min.", "Together these used 15 vCPU-hours.", "Its runs, timed or not, include those on the perfect crystal, but not any shared ones behind its elements' energies and its competing phases."]}}